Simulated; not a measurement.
{"formula": "UNi2Sn", "space_group": "Fm-3m", "property": "Raman spectrum", "method": {"name": "harmonic modes at Γ, from force constants by displacements in r²SCAN", "program": "The DFT code, with our own scripts for the modes and their symmetries", "known_error": "In our tests on 8 metals, half of 23 measured Raman lines were met within 2.1%, but three were 13 to 15% off."}, "notes": ["The lines' areas aren't calculated.", "The magnetic order has less symmetry than the atoms, and the modes are averaged over its domains, so any splitting that it causes is left out.", "Scattering by magnons is left out.", "The k-points can move a metal's low modes far: in our tests a denser mesh raised one by half in one metal, and made a large imaginary one real in another.", "The vibrations are calculated without spin–orbit coupling, which can shift them with such heavy atoms.", "The remaining notes are on the crystal's structure and ground state.", "A partly filled 5f shell has several states in r²SCAN, and a calculation can end in one that is up to 0.1 eV per atom above the lowest, with another gap and another ranking of the magnetic orders. In our tests, r²SCAN's volumes for metals with moments on uranium ran from 4% too small to 7% too large.", "DFT can miss strong correlation in the 5f bands of uranium, so the real states at the Fermi level may be quite different.", "r²SCAN can give a metal moments that are too large, or that the real one lacks, and can choose the wrong order."], "caution": "Some of these results are doubtful; see the notes after them.", "structure": {"cell": {"a": 6.486}, "sites": [["U", "4a", 0, 0, 0], ["Ni", "8c", 0.25, 0.25, 0.25], ["Sn", "4b", 0.5, 0.5, 0.5]], "relaxed_in": "r²SCAN", "starting_structure": "a measured one from the Crystallography Open Database"}, "values": {"lines_allowed_by_symmetry": 1, "strongest_line_cm-1": 71, "strongest_line_percent_of_area": null, "strongest_line_efficiency_1e-9_per_cm_per_sr": null, "total_efficiency_1e-9_per_cm_per_sr": null, "lines": [{"frequency_cm-1": 71, "symmetry": "T2g", "kinetic_energy_and_motion": "Ni 100%"}], "optical_modes_by_where_symmetry_allows_them": {"Raman": "T2g", "infrared": "2T1u"}}, "ground_state": {"method": "r²SCAN", "program": "dft", "energy_above_hull_meV_per_atom": 49, "magnetic_order": "antiferromagnetic"}, "notes_on_the_results": {"notes": ["In frozen waves, with the same functional and other k-points, the mode nearest to the one at 71 cm⁻¹ lies at 58, so that frequency is doubtful.", "In r²SCAN the crystal has no gap, so any laser would be in resonance.", "Its harmonic spectrum, by frozen waves, has a mode of 28i cm⁻¹ at W, so the crystal may distort at 0 K, and all of this is for the undistorted structure. r²SCAN can invent an imaginary mode in a magnetic metal: in our test it gave a stable ferromagnet (hcp Co) a large one, in two programs.", "The remaining notes are on the crystal's structure and ground state.", "The ground state's moments on uranium are the spins alone, without the orbital moments that spin–orbit coupling brings. The real moments on uranium, and their order, may be quite different, and in many such metals they vanish.", "In its magnetic order, a distortion strains the crystal by up to 1.4%, which is averaged out in the structure that is given."]}, "run_times": {"this_property": ["r²SCAN finite-difference Γ-point phonons with their ground state (8 atoms, 640 k-points, spin-polarised): 9.4 min on 16 vCPUs (Intel Xeon)."]}}